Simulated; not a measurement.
{"formula": "Mn2C", "space_group": "Pnnm", "property": "phonon spectrum", "method": {"name": "harmonic phonons by finite displacements in r²SCAN", "program": "The DFT code for the forces and phonopy 4.13 for the interpolation, with our own scripts for the force constants and sums", "known_error": "In our tests on crystals that r²SCAN makes magnetic metals, the highest optical frequency at Γ, without any longitudinal shift, was typically 4% from the measured one and at worst 19% (12 crystals), but it gave a stable ferromagnet (hcp Co) a large imaginary mode in two programs."}, "notes": ["The force constants are from frozen waves at 9 distinct wavevectors, on a superlattice that is at least 10 Å across.", "The electrons are smeared by 0.15 eV, which weakens any anomaly that comes from the Fermi surface.", "The sums over the modes are given whether or not the crystal survives to each temperature, and leave out anharmonicity, thermal expansion, the electrons' part and the spins' part.", "The k-points can move a metal's low modes far: in our tests a denser mesh raised one by half in one metal, and made a large imaginary one real in another.", "An instability that the Fermi surface causes between the calculated wavevectors could be missed, as could a weak one to a uniform strain.", "The Debye temperature is that of a Debye spectrum with the same mean frequency, and can lie far from the usual one, which rests on the sound waves.", "The dispersion's lines are in the reciprocal axes of the conventional cell, and run from Γ up to the wave that doubles the primitive cell. A point with * is interpolated, which is least sure for the lowest branches, and can make a real mode imaginary.", "Wavevectors q are in the reciprocal axes of the conventional cell.", "The remaining notes are on the crystal's structure and ground state.", "r²SCAN can give a metal moments that are too large, or that the real one lacks, and can choose the wrong order."], "values": {"has_imaginary_modes": false, "highest_frequency_cm-1": 676, "optical_frequencies_at_gamma_cm-1": [66, 196, 219, 227, 234, 238, 242, 299, 402, 496, 507, 600, 610, 626, 676], "frequencies_at_zone_boundary_cm-1": {"q = (1/2, 0, 0)": [106, 106, 147, 147, 179, 179, 224, 224, 250, 250, 305, 305, 524, 524, 619, 619, 651, 651], "q = (0, 1/2, 0)": [107, 107, 145, 145, 174, 174, 231, 231, 249, 249, 307, 307, 528, 528, 620, 620, 650, 650], "q = (1/2, 1/2, 0)": [114, 114, 166, 166, 181, 181, 191, 191, 237, 237, 348, 348, 518, 518, 603, 603, 655, 655], "q = (1/2, 1/2, 1/2)": [129, 129, 185, 185, 216, 216, 226, 226, 254, 254, 342, 342, 563, 563, 578, 578, 636, 636], "q = (1/2, 0, 1/2)": [141, 141, 165, 165, 217, 217, 233, 233, 260, 260, 310, 310, 560, 560, 582, 582, 631, 631], "q = (0, 0, 1/2)": [143, 143, 176, 176, 193, 193, 210, 210, 275, 275, 342, 342, 564, 564, 574, 574, 645, 645], "q = (0, 1/2, 1/2)": [159, 159, 163, 163, 220, 220, 238, 238, 270, 270, 312, 312, 563, 563, 584, 584, 631, 631]}, "dispersion_cm-1": {"(ζ, 0, 0)": {"ζ = 0": [0, 0, 0, 66, 196, 219, 227, 234, 238, 242, 299, 402, 496, 507, 600, 610, 626, 676], "ζ = 1/8*": [36, 39, 52, 82, 194, 218, 218, 235, 243, 243, 293, 393, 500, 511, 602, 612, 628, 674], "ζ = 1/4*": [70, 77, 80, 125, 191, 200, 216, 238, 245, 248, 279, 371, 510, 518, 608, 616, 633, 669], "ζ = 3/8*": [95, 98, 113, 161, 176, 187, 216, 237, 248, 250, 278, 340, 519, 523, 615, 619, 641, 660], "ζ = 1/2": [106, 106, 147, 147, 179, 179, 224, 224, 250, 250, 305, 305, 524, 524, 619, 619, 651, 651]}, "(0, ζ, 0)": {"ζ = 0": [0, 0, 0, 66, 196, 219, 227, 234, 238, 242, 299, 402, 496, 507, 600, 610, 626, 676], "ζ = 1/8*": [35, 38, 55, 80, 194, 219, 220, 234, 240, 244, 294, 392, 502, 511, 602, 611, 628, 674], "ζ = 1/4*": [72, 72, 85, 121, 190, 203, 223, 233, 244, 246, 286, 368, 514, 520, 609, 615, 633, 668], "ζ = 3/8*": [96, 102, 109, 156, 177, 184, 228, 231, 247, 248, 286, 338, 524, 527, 616, 619, 640, 659], "ζ = 1/2": [107, 107, 145, 145, 174, 174, 231, 231, 249, 249, 307, 307, 528, 528, 620, 620, 650, 650]}, "(0, 0, ζ)": {"ζ = 0": [0, 0, 0, 66, 196, 219, 227, 234, 238, 242, 299, 402, 496, 507, 600, 610, 626, 676], "ζ = 1/8*": [60, 61, 73, 113, 192, 212, 231, 235, 236, 238, 301, 397, 510, 520, 596, 605, 635, 670], "ζ = 1/4*": [93, 114, 115, 181, 202, 205, 218, 227, 233, 253, 307, 385, 537, 544, 586, 593, 650, 656], "ζ = 3/8*": [119, 155, 156, 164, 195, 203, 217, 221, 262, 267, 318, 367, 557, 560, 577, 580, 644, 653], "ζ = 1/2": [143, 143, 176, 176, 193, 193, 210, 210, 275, 275, 342, 342, 564, 564, 574, 574, 645, 645]}}, "density_of_states": {"bin_width_cm-1": 40, "percent_of_modes": [0, 1, 5, 10, 12, 17, 11, 4, 5, 1, 0, 0, 1, 8, 9, 7, 8]}, "mean_frequency_cm-1": 341, "mean_frequency_by_element_cm-1": {"Mn": 232, "C": 557}, "debye_temperature_of_the_mean_frequency_K": 653, "widest_gap_cm-1": 94, "branch_groups": [{"branches": 12, "range_cm-1": [0, 402], "kinetic_energy_percent": {"Mn": 95}}, {"branches": 2, "range_cm-1": [496, 566], "kinetic_energy_percent": {"C": 90, "Mn": 10}}, {"branches": 4, "range_cm-1": [574, 676], "kinetic_energy_percent": {"C": 90, "Mn": 10}}], "zero_point_energy_meV_per_atom": 63.3, "vibrational_free_energy_meV_per_atom": {"50 K": 63, "100 K": 62, "200 K": 53, "298 K": 36, "600 K": -52, "1000 K": -224}, "vibrational_entropy_J_per_K_mol_atoms": {"50 K": 0.8, "100 K": 4.4, "200 K": 12.8, "298 K": 19.8, "600 K": 35.0, "1000 K": 47.2}, "isochoric_heat_capacity_J_per_K_mol_atoms": {"50 K": 2.4, "100 K": 8.4, "200 K": 15.8, "298 K": 19.5, "600 K": 23.3, "1000 K": 24.3}, "isochoric_specific_heat_at_298_K_J_per_g_K": 0.48, "mean_on_site_force_constant_N_per_m": {"Mn": 213, "C": 230}, "rms_displacement_along_one_axis_at_298_K_Å": {"Mn": 0.067, "C": 0.067}, "rms_displacement_along_one_axis_at_0_K_Å": {"Mn": 0.04, "C": 0.054}, "rms_displacement_by_axis_at_298_K_Å": {"Mn": {"a": 0.07, "b": 0.07, "c": 0.059}, "C": {"a": 0.069, "b": 0.07, "c": 0.062}}}, "structure": {"cell": {"a": 4.606, "b": 4.713, "c": 2.92}, "sites": [["Mn", "4g", 0.287, 0.3119, 0], ["C", "2a", 0, 0, 0]], "relaxed_in": "r²SCAN", "starting_structure": "a calculated one, made by putting other elements into a structure from the Materials Project or the Crystallography Open Database and relaxing it with the learned potential PET-OMat"}, "ground_state": {"method": "r²SCAN", "program": "dft", "energy_above_hull_meV_per_atom": 0, "magnetic_order": "ferromagnetic"}, "notes_on_the_results": {"notes": ["The zone's boundary is listed only where a wave doubles the cell. The softest mode there has 98% of its kinetic energy on Mn. Mn moves furthest.", "The forces are those of its calculated ferromagnetic order at 0 K."]}, "run_times": {"this_property": ["r²SCAN single point (6 atoms, 1,536 k-points, spin-polarised): 25 s on 4 vCPUs (Intel Xeon).", "r²SCAN single point, 39 runs (spin-polarised): from 26 s (6 atoms, 1,536 k-points) to 5.3 min (12 atoms, 768 k-points) on 16 vCPUs, summing to 61 min.", "phonopy, phonon spectrum and thermal properties from given force constants (6 atoms): 2 s on 4 vCPUs (AMD EPYC).", "phonopy, phonon density of states from given force constants (6 atoms): 2 s on 4 vCPUs (AMD EPYC).", "phonopy, phonon dispersion from given force constants (6 atoms): 2 s on 4 vCPUs (AMD EPYC).", "Together these used 16 vCPU-hours."]}}